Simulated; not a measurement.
{"subject": "3C-SiC with Te on 0.926% of the C sites (4.5×10²⁰ cm⁻³)", "series": ["Dopants on 0.926% of the C sites of 3C-SiC (4.5×10²⁰ cm⁻³)", "Te on C in 3C-SiC"], "host": {"name": "3C-SiC", "space_group": "F-43m", "conventional_vectors_ang": {"a": [4.357, 0.0, 0.0], "b": [0.0, 0.0, 4.357], "c": [0.0, -4.357, 0.0]}, "about": "Its lattice was relaxed beforehand in our DFT code, with r²SCAN.", "conduction_edge_at": "X", "valence_edge_at": "Γ"}, "cell": {"about": "One neutral dopant in a periodic cell with the undoped lattice, so the dopants form an ordered array, all of them substitutional, with no pairs, clusters or compensating defects. It doesn't show whether so much can be dissolved, or how much of it would be active in a real sample. In particular, one neutral dopant can't form a negative DX centre by taking another's electron.", "formula": "Si108C107Te", "nearest_dopants_apart_ang": 13.1, "vectors_ang": [[13.07, 0.0, 0.0], [0.0, 13.07, 0.0], [0.0, 0.0, 13.07]]}, "structure": {"method": "r²SCAN in VASP 6.6.1 (our patched build), on a k-mesh of 3×3×3, through Γ, with our own optimiser. PBEsol first relaxed 6 starts with no symmetry in a cell of 64 atoms: the dopant on its site, with its neighbours moved out or in, with a bond broken in either of two ways, and shaken. r²SCAN then relaxed the lowest few there, each with the symmetry that it nearly had, and the best once more with no symmetry and a bond stretched. The lowest, and up to three others that might be lower at this concentration, were then relaxed in this cell. A form with less symmetry is taken only if it's lower by about 0.03 eV. In r²SCAN, a dopant whose valence differs from the replaced atom's began with a moment, and unless one is given lost it, or was lower without it. A hybrid's own relaxation, which wasn't run, might trap a carrier that this leaves free.", "known_error": "The search can miss a lower form for a dopant with two or more spare electrons. ", "site": "C site, beside 4 Si", "point_group": "-43m", "keeps_the_site's_symmetry": true, "dopant's_move_ang": 0.0, "bonds_ang": ["Si 2.360", "Si 2.360", "Si 2.360", "Si 2.360"], "the_replaced_atom's_bonds_ang": ["Si 1.887", "Si 1.887", "Si 1.887", "Si 1.887"], "atoms_near_the_dopant_ang": ["Te 0.000 0.000 0.000", "Si -1.363 1.363 1.363", "Si -1.363 -1.363 -1.363", "Si 1.362 1.363 -1.363", "Si 1.363 -1.363 1.363", "C -0.004 2.241 -2.240", "C -0.004 -2.240 2.241", "C 0.004 -2.240 -2.240", "C 2.240 0.004 2.240", "C 2.240 -0.004 -2.240", "C 2.240 2.240 0.004", "C 2.240 -2.240 -0.004", "C -2.240 -0.004 2.241", "C -2.240 0.004 -2.240", "C -2.240 2.241 -0.004", "C -2.240 -2.240 0.004", "C 0.004 2.240 2.240", "Si -1.095 1.095 -3.295", "Si -1.095 3.295 -1.095", "Si -1.095 -3.295 1.095", "Si -1.095 -1.095 3.295", "Si 1.095 1.095 3.295", "Si 1.095 3.295 1.095", "Si 1.095 -3.295 -1.095", "Si 1.095 -1.095 -3.295", "Si 3.295 -1.095 -1.095", "Si -3.295 1.095 -1.095", "Si -3.295 -1.095 1.095", "Si 3.295 1.095 1.095"]}, "lattice_strain": {"method": "r²SCAN in VASP 6.6.1 (our patched build): the doped cell's stress, less the undoped cell's and corrected for the plane waves' cutoff and the forces left on its atoms, over the host's stiffness. This is the strain that would free the cell, to first order, averaged over the dopant's orientations. It includes the free carriers' own effect. The bands below are at the undoped lattice, and the gap's further change is the undoped host's under this strain, in r²SCAN.", "known_error": "Against measured lattices, for 17 dopants in Si, Ge, diamond, GaAs, GaSb and two oxides, the median error in the strain over the dopants' density was 0.25 Å³, or 9%, with every sign right, which passed our check. In those oxides, Nb's in SrTiO₃ was 1% too large, and Sn's in In₂O₃ 37% too small. It has no layered host.", "mean_linear_strain_percent": 0.298, "linear_strain_over_the_dopants'_density_ang3": 6.66, "gap's_further_change_eV": 0.006}, "bands": {"method": "Each method is a self-consistent run in VASP 6.6.1 (our patched build) on the structure above, with a Gaussian smearing of 0.08 eV and no spin–orbit coupling. Our own script unfolds its orbitals by projecting them on the host's Bloch states. A doped cell's band edge is where most of the weight of the host's edge state has gone, so the dopant's own states may lie in the gap beyond it. Where the dopant splits degenerate states, an edge or valley is the mean of those that fold onto one k-point of the cell. Changes are from the same cell with no dopant, and an edge's own shift is against the mean potential at the cores of the host's atoms beyond the dopant's neighbours. A share on an atom is that of the weight within all the atoms' spheres. Carriers count as free where over half of their orbital (or 35%, if that gives a whole number of them) lies on the host's few states nearest the edge, or nearly all on its nearest dozen, and the edge itself holds some. Two filled orbitals that share one such state evenly count as one. The plane waves reach 430 eV, with the PAW files C_GW, Si_GW and Te_GW. The undoped host's Fermi surface for that many carriers comes from fine k-meshes of its primitive cell, in the same method, at 0 K, and gives the rigid bands' values. The unfolded band's shift and slope at one pair of k-points then give the values with the dopant, and those with the same carriers in a uniform background in its place. Those points lie away from the array's Bragg planes, on HSE06's surface for the nearest of 0.5, 1, 2 or 3 carriers in the cell. An ordered array also slows an orbital just by mixing in the host's states that it folds nearby, as a random alloy wouldn't. So the slope is divided by that which the same mixture of up to 14 of the nearest would have in the rigid bands. The Fermi level and the edges keep the array's repulsion between those states, except among nearly level ones, whose mean is taken. The optical mass is ne²/ε₀ωp², with ωp unscreened, so a measured plasma edge lies lower by about √ε∞. It has no enhancement by phonons. None of these functionals has the carriers' dynamical screening, which narrows a real doped crystal's gap, and only the hybrid has part of their exchange. The array folds host states near the conduction edge onto each other, and the dopant's self-consistent potential mixes them. The scattering potential is the root-mean-square matrix element between those that first become nearly level, about 0.00 eV from the edge and 1.44 Å⁻¹ apart, times the cell's volume. Where a second band is nearly level at the same wavevector, the mean includes the element with it too, which may be zero by symmetry. In the Born approximation the rate of scattering between them goes as its square. It isn't a mobility, and says nothing of scattering between other states. It's left out where the dopant mixes them strongly with further levels.", "known_error": "The masses missed our check against measured plasma energies: for 10 pairs of host and dopant, HSE06's median error was 32%, and the meta-GGAs' 19 to 34%. In HSE06, Mo in In₂O₃ got no mass, and counts as a miss. P in Ge was within 1%, Sn in In₂O₃ about 10% too light, C in GaAs 45% too heavy, and Nb in SrTiO₃ 65% too light. Two labs' masses for Al in ZnO themselves differ by a factor of 1.8. The rise of the absorption edge, or of the Fermi level over the valence edge, missed our check: for 10 donors in oxides and GaN, HSE06's was always above the measured one, by a median of 0.24 eV, or 82%, and the meta-GGAs' by 0.23 to 0.29 eV. It had the right order in 39 of the 41 pairs of one lab's samples that differ by over 0.05 eV. The gap's narrowing by carriers missed our check: for Si in β-Ga₂O₃ and Zn in GaAs, HSE06 gave only about 12% of that inferred from measurements, and the meta-GGAs about 5%. In our tests on F in ZnO and Al in Si, a cutoff of 620 eV with finer grids moved the meta-GGAs' change of gap, Fermi level and mass by at most 1%. For Al in 54 atoms of Si, a finer k-mesh moved HSE06's by 3%, 1% and under 1%. The array's shape matters. For 147 dopants in two shapes of cell, scaled to one concentration, r²SCAN's change of gap differed by a median of 0.012 eV (28% of it), and for one in ten by over 0.04 eV, or more than its own size. Between two shapes of cell, for 120 donors and acceptors in r²SCAN, the dopant's effect on the Fermi level differed by a median of 0.006 eV (2% of its depth), and for one in ten by over 0.04 eV (9%). Its effect on the mass differed by under 4% of the mass for nine in ten.", "r²SCAN, a meta-GGA": {"k_mesh": "4×4×4, shifted off Γ", "spin": "It was run without spin.", "outcome": "Each dopant gives 2 free electrons to the host's conduction band, or 9.0×10²⁰ cm⁻³.", "undoped_gap_eV": 1.72, "gap_change_eV": -0.09, "conduction_edge": {"shift_eV": -0.091, "weight_kept_percent": 98, "on_the_dopant_percent": 1.8, "split_between": [{"shift_eV": -0.311, "weight_percent": 31}, {"shift_eV": 0.012, "weight_percent": 66}]}, "valence_edge": {"shift_eV": -0.001, "weight_kept_percent": 97, "on_the_dopant_percent": 2.4}, "free_electrons": {"undoped_in_a_uniform_background": {"gap_change_eV": -0.008, "fermi_level_above_the_conduction_edge_eV": 0.468, "optical_mass_in_electron_masses": 0.348, "unscreened_plasma_energy_eV": 1.88}, "undoped_with_rigid_bands": {"fermi_level_above_the_conduction_edge_eV": 0.468, "optical_mass_in_electron_masses": 0.349, "unscreened_plasma_energy_eV": 1.88, "states_at_the_fermi_level_per_eV_cm3": 3.1e+21}, "rigid_bands'_change_with_spin_orbit_coupling": {"fermi_level's_depth_eV": 0.0, "optical_mass_percent": 0}}, "scattering_potential_for_electrons_eV_ang3": 240.0, "notes": ["We couldn't follow the unfolded band at the sampled k-points, where the dopant mixes strongly with it or another band crosses it, so it's given no Fermi level or mass."]}, "TASK, a meta-GGA made for band gaps": {"k_mesh": "4×4×4, shifted off Γ", "spin": "It was run without spin.", "outcome": "Each dopant gives 2 free electrons to the host's conduction band, or 9.0×10²⁰ cm⁻³.", "undoped_gap_eV": 1.99, "gap_change_eV": -0.116, "conduction_edge": {"shift_eV": -0.115, "weight_kept_percent": 97, "on_the_dopant_percent": 1.7, "split_between": [{"shift_eV": -0.372, "weight_percent": 31}, {"shift_eV": 0.005, "weight_percent": 66}]}, "valence_edge": {"shift_eV": 0.001, "weight_kept_percent": 97, "on_the_dopant_percent": 2.5}, "free_electrons": {"undoped_in_a_uniform_background": {"gap_change_eV": -0.027, "fermi_level_above_the_conduction_edge_eV": 0.502, "optical_mass_in_electron_masses": 0.325, "unscreened_plasma_energy_eV": 1.95}, "undoped_with_rigid_bands": {"fermi_level_above_the_conduction_edge_eV": 0.501, "optical_mass_in_electron_masses": 0.326, "unscreened_plasma_energy_eV": 1.95, "states_at_the_fermi_level_per_eV_cm3": 2.9e+21}}, "scattering_potential_for_electrons_eV_ang3": 280.0, "notes": ["We couldn't follow the unfolded band at the sampled k-points, where the dopant mixes strongly with it or another band crosses it, so it's given no Fermi level or mass."]}, "LAK, a meta-GGA made for gaps and bonding": {"k_mesh": "4×4×4, shifted off Γ", "spin": "It was run without spin.", "outcome": "Each dopant gives 2 free electrons to the host's conduction band, or 9.0×10²⁰ cm⁻³.", "undoped_gap_eV": 2.135, "gap_change_eV": -0.132, "conduction_edge": {"shift_eV": -0.126, "weight_kept_percent": 97, "on_the_dopant_percent": 1.8, "split_between": [{"shift_eV": -0.403, "weight_percent": 30}, {"shift_eV": 0.0, "weight_percent": 66}]}, "valence_edge": {"shift_eV": 0.006, "weight_kept_percent": 96, "on_the_dopant_percent": 2.8}, "free_electrons": {"undoped_in_a_uniform_background": {"gap_change_eV": -0.03, "fermi_level_above_the_conduction_edge_eV": 0.457, "optical_mass_in_electron_masses": 0.356, "unscreened_plasma_energy_eV": 1.86}, "undoped_with_rigid_bands": {"fermi_level_above_the_conduction_edge_eV": 0.455, "optical_mass_in_electron_masses": 0.357, "unscreened_plasma_energy_eV": 1.86, "states_at_the_fermi_level_per_eV_cm3": 3.2e+21}}, "scattering_potential_for_electrons_eV_ang3": 300.0, "notes": ["We couldn't follow the unfolded band at the sampled k-points, where the dopant mixes strongly with it or another band crosses it, so it's given no Fermi level or mass."]}, "no_result": {"HSE06": "It wasn't run in this cell."}, "agreement": "The methods agree on the number of free carriers. At the undoped lattice the gap narrows in r²SCAN, TASK and LAK."}, "run_times": ["PBEsol relaxation of a doped cell in VASP, 6 runs (64 atoms): 130 to 311 s each on 8 vCPUs (AMD EPYC, Intel Xeon).", "r²SCAN relaxation of a doped cell in VASP, 3 runs (64 atoms): 576 to 1,769 s each on 16 vCPUs (AMD EPYC).", "r²SCAN relaxation of a doped cell in VASP (216 atoms): 3,009 s on 32 vCPUs (AMD EPYC).", "r²SCAN bands of the doped cell in VASP (216 atoms): 1,448 s on 32 vCPUs (AMD EPYC).", "r²SCAN stress of the doped cell in VASP (216 atoms): 1,208 s on 32 vCPUs (Intel Xeon).", "r²SCAN stress of the undoped cell in VASP (216 atoms): 1,620 s on 32 vCPUs (AMD EPYC).", "r²SCAN bands of the undoped cell in VASP (216 atoms): 1,223 s on 32 vCPUs (AMD EPYC).", "r²SCAN bands of the undoped cell with carriers in a uniform background in VASP (216 atoms): 1,385 s on 32 vCPUs (AMD EPYC).", "TASK bands of the doped cell in VASP (216 atoms): 946 s on 32 vCPUs (Intel Xeon).", "TASK bands of the undoped cell in VASP (216 atoms): 1,109 s on 32 vCPUs (AMD EPYC).", "TASK bands of the undoped cell with carriers in a uniform background in VASP (216 atoms): 1,512 s on 32 vCPUs (AMD EPYC).", "LAK bands of the doped cell in VASP (216 atoms): 1,083 s on 32 vCPUs (AMD EPYC).", "LAK bands of the undoped cell in VASP (216 atoms): 716 s on 32 vCPUs (AMD EPYC).", "LAK bands of the undoped cell with carriers in a uniform background in VASP (216 atoms): 1,048 s on 32 vCPUs (Intel Xeon)."]}